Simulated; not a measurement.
{"formula": "SmVO4", "space_group": "I4_1/a", "property": "Seebeck coefficient against doping and temperature", "of": {"carriers": "holes"}, "method": {"name": "Boltzmann equation at a constant relaxation time, on HSE06's bands without spin–orbit coupling, as our own script fitted them to its levels and r²SCAN's", "program": "Our DFT code and BoltzTraP2 26.3.1", "known_error": "In our only tests with gaps over 1 eV in r²SCAN, on three oxides and TiCoSb, whose gaps reach 2.2 eV, it fell short of all 14 measured coefficients, typically by a third. Those tests were with spin–orbit coupling."}, "notes": ["BoltzTraP2 interpolated the bands from 174 k-points that symmetry leaves distinct, and misses further points near the edges by about 1 meV.", "Each mass is that of one parabolic band with as many holes and the same conductivity or Seebeck coefficient.", "The values without an axis are for grains of all orientations side by side.", "While one sign of carrier conducts, the coefficient depends on how the relaxation time changes with energy, and not on its length. The second set of values has scattering in proportion to the density of states, which in doped crystals missed measurements by more, nearly always falling short, and sometimes had the wrong sign.", "Doping only moves the Fermi level in the static crystal's bands, which is crude at 10²¹ per cm³. Phonon drag and polarons are left out, and whether the crystal can be so doped or so heated isn't calculated.", "The remaining notes are on the crystal's structure and ground state.", "A real form can lie above another if it is made at high pressure or temperature. DFT can also misrank two forms, as r²SCAN puts rutile above anatase, and hcp Co above bcc.", "Sm is calculated as trivalent, with its 4f electrons held in the core, so their moment and levels are left out. Its PAW file is pslibrary's, regenerated with an added f projector that was set by agreement with VASP.", "Sm's empty 4f level may really lie below the conduction band, and narrow the gap.", "The gap in r²SCAN is usually too narrow, unless a real 4f level lies inside it."], "caution": "Some of these results are doubtful; see the notes after them.", "values": {"net_doping_per_cm3": [1e+18, 1e+19, 1e+20, 1e+21], "seebeck_coefficient_microvolt_per_K": {"300 K": [740, 541, 345, 162], "600 K": [818, 620, 422, 227], "900 K": [855, 657, 458, 261]}, "seebeck_coefficient_with_scattering_by_density_of_states_microvolt_per_K": {"300 K": [682, 484, 289, 114], "600 K": [770, 571, 374, 183], "900 K": [817, 619, 421, 226]}, "seebeck_coefficient_by_axis_microvolt_per_K": {"a": {"300 K": [740, 542, 345, 163], "600 K": [820, 622, 424, 228], "900 K": [854, 656, 458, 260]}, "c": {"300 K": [738, 540, 342, 153], "600 K": [808, 610, 412, 216], "900 K": [859, 661, 463, 268]}}, "conductivity_over_relaxation_time_1e18_per_ohm_m_s": {"300 K": [0.0092, 0.092, 0.92, 9.1], "600 K": [0.0081, 0.081, 0.81, 7.9], "900 K": [0.0068, 0.068, 0.68, 6.6]}, "conductivity_over_relaxation_time_by_axis_1e18_per_ohm_m_s": {"a": {"300 K": [0.012, 0.12, 1.2, 12], "600 K": [0.01, 0.1, 1.0, 10], "900 K": [0.0088, 0.088, 0.88, 8.5]}, "c": {"300 K": [0.0042, 0.042, 0.42, 4.1], "600 K": [0.0034, 0.034, 0.34, 3.3], "900 K": [0.0028, 0.028, 0.28, 2.7]}}, "fermi_level_below_the_valence_band_top_eV": {"300 K": [-0.16, -0.1, -0.04, 0.04], "600 K": [-0.37, -0.25, -0.13, 0.0], "900 K": [-0.61, -0.43, -0.25, -0.06]}, "conductivity_mass_in_electron_masses": {"300 K": [3.1, 3.1, 3.1, 3.1], "600 K": [3.5, 3.5, 3.5, 3.6], "900 K": [4.1, 4.1, 4.1, 4.3]}, "seebeck_mass_in_electron_masses": {"300 K": [6.7, 6.7, 6.7, 6.8], "600 K": [6.2, 6.2, 6.2, 6.0], "900 K": [5.5, 5.5, 5.5, 5.3]}, "highest_power_factor_over_relaxation_time_1e10_W_per_m_K2_s": {"300 K": 24, "600 K": 40, "900 K": 45}, "doping_at_that_power_factor_per_cm3": {"300 K": 1e+21, "600 K": 1e+21, "900 K": 1e+21}, "seebeck_coefficient_at_that_power_factor_microvolt_per_K": {"300 K": 162, "600 K": 227, "900 K": 261}, "gap_of_these_bands_eV": 4.5}, "structure": {"origin_choice": 2, "cell": {"a": 5.095, "c": 11.484}, "sites": [["Sm", "4a", 0, 0.25, 0.125], ["V", "4b", 0, 0.25, 0.625], ["O", "16f", 0.138, 0.0009, 0.2957]], "relaxed_in": "r²SCAN", "starting_structure": "a calculated one from the Materials Project"}, "ground_state": {"method": "r²SCAN", "program": "our DFT code", "energy_above_hull_meV_per_atom": 21, "magnetic_order_without_4f_moments": "none"}, "notes_on_the_results": {"notes": ["The bands are r²SCAN's, corrected by a fit to HSE06's own levels at 56 k-points. Near the edges the fit misses a point that is left out of it by about 3 meV, on average.", "The bands have a gap of 4.50 eV, against a gap of 3.31 eV in r²SCAN. The 4f electrons of Sm are held in the core. That leaves out their moments, which would scatter the carriers, and their levels, which may lie in the gap and trap them.", "Within 0.3 eV of their top, the valence bands have maxima at Γ (one valley, shared by 2 bands).", "These bands leave out spin–orbit coupling, which our DFT code can't give with the PAW files that we made to hold 4f in the core. It would change the coefficient wherever it splits or moves a band's edge, and may well split the holes', which several bands share. In VASP's r²SCAN, the bands have a gap of 3.30 eV with it, and a gap of 3.31 eV without.", "The highest power factor is sought among the dopings of 10¹⁷ to 10²¹ per cm³ that give the coefficient the carriers' own sign, and leave the Fermi level within 0.5 eV of the gap. At 300, 600 and 900 K it is still rising at one of those limits.", "The remaining notes are on the crystal's structure and ground state.", "The crystal lies 21 meV per atom above another structure of this formula, a measured one (COD 1527826) in space group I4_1/amd."]}, "run_times": {"this_property": ["Our DFT code, r²SCAN single point with band energies, 4 runs (12 atoms, 75 k-points): from 5 s (bands at 5 k-points) to 7 s (bands at 44 k-points) on 4 vCPUs (AMD EPYC), summing to 22 s.", "Our DFT code, r²SCAN single point with band energies (12 atoms, 75 k-points, bands at 146 k-points): 11 s on 16 vCPUs (Intel Xeon).", "Gaussian-process model of a hybrid's correction to the bands, 3 runs: 1 to 2 s each on 4 vCPUs (AMD EPYC), summing to 4 s.", "Our DFT code, HSE06 single point with band energies, 2 runs (12 atoms, 32 k-points, light settings): 2.7 min (bands at 28 k-points) and 2.7 min (bands at 20 k-points) on 16 vCPUs (Intel Xeon).", "BoltzTraP2, band interpolation and Boltzmann transport (12 atoms, 12 bands, 174 irreducible k-points): 6 s on 4 vCPUs (AMD EPYC).", "BoltzTraP2, band interpolation and search for valleys (12 atoms, 12 bands, 174 irreducible k-points): 3 s on 4 vCPUs (AMD EPYC).", "Together these used 91 vCPU-minutes."]}}